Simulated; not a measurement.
{"material": "amorphous SiO₂/largely crystalline HfO₂ with an oxide layer of 50% Dy and 50% P", "family": "dipole layers between amorphous silica and largely crystalline hafnia", "design": {"dopant": "Dy", "codopant": "P", "share": 50}, "added_cations_1e14_per_cm2": {"Dy": 3.63, "P": 3.63}, "method": "Learned potentials made this structure. NEP89 quenched the two films, and PET-MAD relaxed them, and then, with every mass set to 25 u, melted the middle of the stack at 5000 K, held it at 3200 K for 4.5 ps, cooled it to 1400 K in 9 ps and then to 100 K, and relaxed it. r²SCAN in our DFT code at 500 eV (PAW, Γ point, dipole correction) then relaxed it for up to 12 steps, towards 0.12 eV/Å. Atoms tagged 0 stayed where the potentials put them, and those tagged 2 moved as one body. The undoped stacks' and crystalline oxides' values were calculated beforehand in our DFT code, with the same PAW files. A threshold shift is the vacuum step of a blank, which is the same stack with a layer of HfO₂, less this stack's. The learned potential is poor for open 4f shells, so it melted Y in place of Dy, and only the DFT relaxation tells the two apart. There Dy is trivalent, with its 4f electrons held in the core, so their levels are left out of the gap. In trials with P alone, no chain of bonds joined the silica to the hafnia in 3 of 16 cells. The shift of such a cell is that of two separate faces with the oxide between them, and not of a bonded gate stack.", "check_against_measurements": "This method missed its check: for six elements, differences between mean shifts were 0.32 V off, where 0.25 was allowed and predicting no change gives 0.44. That supports a large change's direction, and not its size. The other quantities are unchecked. Measured with Dy alone, in other stacks: about −0.25 V from a 1 nm cap, of which an unknown share reached the interface (Van Elshocht et al., Journal of Vacuum Science and Technology B 27, 209, 2009). No measured shift was compared for P.", "limits": "There is no silicon channel, gate metal or fixed charge, and the layer was put at the interface by hand. The potentials have no explicit long-range electrostatics. PET-MAD's energies favour large dipoles more than r²SCAN's do, so it probably exaggerates differences between layers. The slab's free faces can set its gap. The melt's height is fixed by an assumed volume for each oxide, which the added thickness mostly repeats.", "note": "This is one small glass. Its step scatters from glass to glass by 0.6 to 1.2 V, depending on the layer, so only the mean of many is a prediction. A state's shares are as our DFT code divides it among the atoms, and another division would give other shares.", "caution": "Some of these results are doubtful; see the notes after them.", "zero_of_the_shifts": "The blank only adds HfO₂ to HfO₂, which should shift nothing, yet its vacuum step lies 0.26 ± 0.05 V from that of the stack with no layer, for an unknown cause. So the zero of these shifts is unsure by about that much, and those from the blank were mostly more negative than the measured ones. This layer's mean shift is negative from the blank and positive from the stack with no layer, so the calculation doesn't show which way it moves a threshold.", "threshold_shift_of_all_cells_V": {"mean": -0.204, "standard_error": 0.08, "cells": 128, "mean_from_the_stack_with_no_layer": 0.061}, "r2SCAN": {"vacuum_step_hafnia_less_silica_eV": -2.005, "slab_gap_eV": 3.366, "highest_filled_state_shares": {"O": 0.94, "Si": 0.04, "Hf": 0.0, "Dy": 0.01, "P": 0.0}, "lowest_empty_state_shares": {"O": 0.4, "Si": 0.0, "Hf": 0.6, "Dy": 0.0, "P": 0.0}, "threshold_shift_V": 0.42, "largest_force_left_eV_per_angstrom": 0.895, "dopants": {"Dy": {"effective_coordination_number": 5.49, "oxygen_bond_angstrom": 2.291, "share_of_its_oxygens_on_Si": 0.22, "share_of_its_oxygens_on_Hf": 0.44}, "P": {"effective_coordination_number": 3.95, "oxygen_bond_angstrom": 1.538, "share_of_its_oxygens_on_Si": 0.25, "share_of_its_oxygens_on_Hf": 0.38}}, "Si_O_Si_bridges": 44, "oxygens_on_one_Si": 8, "O_O_bonds": 0}, "structure_from_the_learned_potentials": {"cell_angstrom": [10.5, 10.5, 30.0], "elements": "O O Si O O O O Si O O O Si O O O Si O Si Si O O O O O O O Si O Si Si O O O Si O O Si O Si O Si O O O O Si O O Si O Si O O O O Si O O Si O O Si Si O O Si Si O Si Si O O O Hf O Hf O Hf Hf Hf Hf Hf O O O O O Hf O O O O O O O Hf O Hf O Hf O Hf O O Hf O Hf O Hf O O O Hf O O O O Hf O O O O O Hf O Hf Hf O O O Hf O Hf O O O O Hf O Hf O O O O Dy O O Dy P P O O O Dy P O O O O O O O O O P O O Dy", "tags": "011101100111100111110100110110010101000001100110000011000111101100001101111222121222221211121211222122211122121111222122121211211211111122222121111111111111111111111111", "positions_angstrom": [[8.967, 6.445, 8.378], [8.504, 8.953, 12.158], [8.206, 2.369, 13.816], [4.981, 6.784, 9.957], [9.405, 0.626, 8.264], [6.765, 3.877, 11.334], [9.2, 4.91, 10.518], [9.169, 3.607, 6.509], [5.308, 5.463, 5.55], [5.847, 1.302, 11.463], [8.408, 6.884, 13.656], [7.467, 8.197, 13.166], [2.386, 7.281, 11.49], [7.286, 8.563, 8.142], [1.901, 3.538, 7.791], [9.695, 9.397, 11.155], [7.17, 0.442, 9.398], [2.075, 4.3, 9.243], [8.646, 1.03, 9.616], [2.774, 9.544, 9.954], [4.008, 9.13, 7.631], [3.655, 4.702, 9.322], [6.119, 5.39, 7.983], [0.86, 5.498, 9.051], [2.336, 2.405, 13.414], [5.567, 9.277, 10.55], [3.455, 10.267, 8.626], [8.491, 2.563, 9.986], [2.293, 8.948, 11.426], [6.698, 5.622, 6.431], [3.082, 10.198, 5.469], [9.449, 0.461, 10.88], [2.336, 0.606, 7.802], [5.778, 0.33, 10.178], [7.866, 4.524, 6.084], [8.938, 3.16, 12.585], [9.377, 0.523, 6.637], [7.292, 7.122, 6.075], [1.704, 3.716, 6.188], [3.676, 7.601, 5.335], [1.979, 0.696, 6.207], [2.948, 9.517, 12.752], [7.078, 9.056, 14.459], [3.804, 6.419, 7.515], [4.608, 0.813, 9.149], [1.968, 6.458, 12.837], [4.339, 3.312, 12.095], [8.884, 2.026, 6.185], [8.414, 7.812, 9.052], [9.402, 3.874, 8.094], [4.685, 5.792, 8.706], [0.396, 0.261, 6.06], [2.389, 4.916, 12.725], [6.162, 7.592, 12.395], [2.661, 4.949, 5.625], [9.754, 5.168, 8.999], [0.123, 4.007, 5.827], [8.556, 0.878, 14.146], [5.846, 2.78, 12.131], [0.684, 9.198, 11.632], [7.481, 7.322, 10.276], [7.172, 8.71, 6.508], [8.374, 3.667, 11.136], [2.413, 7.079, 14.218], [8.358, 9.813, 6.139], [4.127, 9.036, 6.014], [3.829, 6.07, 5.932], [2.122, 2.226, 5.631], [6.007, 7.73, 10.772], [2.737, 3.467, 12.179], [5.762, 9.239, 5.842], [9.592, 8.678, 9.68], [9.06, 7.221, 18.427], [7.678, 3.256, 19.528], [2.192, 4.436, 18.936], [3.872, 9.517, 23.13], [0.37, 5.636, 24.61], [2.119, 1.68, 24.234], [3.69, 8.211, 18.5], [7.367, 4.273, 23.14], [5.423, 5.859, 20.577], [2.12, 6.932, 24.238], [9.11, 5.683, 22.659], [7.372, 8.081, 24.665], [9.108, 0.432, 22.647], [0.37, 8.078, 24.661], [3.808, 9.797, 21.099], [0.369, 4.27, 23.136], [7.387, 9.66, 20.926], [5.488, 9.256, 19.086], [1.661, 1.824, 18.975], [5.622, 8.402, 22.849], [9.48, 2.242, 19.871], [2.119, 5.682, 22.655], [0.312, 7.086, 20.5], [0.433, 8.441, 18.638], [7.367, 2.828, 24.663], [7.369, 9.519, 23.13], [9.116, 3.156, 22.847], [9.098, 6.083, 20.544], [9.119, 8.402, 22.846], [0.368, 9.518, 23.132], [7.364, 0.386, 24.605], [0.442, 4.487, 20.946], [7.518, 8.619, 18.904], [0.392, 10.186, 20.977], [9.115, 1.682, 24.233], [5.618, 3.156, 22.849], [2.263, 0.462, 20.436], [5.621, 5.685, 22.657], [7.059, 1.548, 20.235], [2.21, 9.573, 19.005], [0.503, 3.46, 19.124], [3.701, 0.616, 14.764], [3.871, 0.383, 24.603], [2.121, 3.153, 22.844], [0.37, 2.826, 24.656], [9.024, 0.44, 20.585], [5.617, 0.433, 22.645], [3.87, 8.077, 24.661], [7.428, 4.504, 21.073], [2.12, 8.403, 22.846], [3.868, 7.116, 20.443], [5.621, 6.932, 24.243], [4.455, 4.216, 17.128], [3.522, 2.474, 17.842], [5.617, 1.679, 24.233], [7.233, 6.975, 20.258], [3.889, 4.624, 21.035], [0.361, 0.385, 24.603], [5.466, 0.266, 20.464], [9.218, 9.704, 19.054], [2.163, 5.859, 20.392], [6.032, 4.477, 18.984], [0.379, 8.923, 16.81], [4.031, 1.556, 19.854], [7.366, 5.636, 24.621], [9.118, 6.933, 24.242], [3.866, 2.825, 24.663], [3.87, 4.269, 23.137], [2.117, 0.43, 22.65], [4.864, 1.256, 17.307], [3.869, 5.635, 24.612], [2.005, 7.063, 18.579], [9.091, 9.845, 15.592], [6.664, 5.495, 16.721], [4.979, 6.468, 18.27], [8.848, 5.555, 16.965], [9.074, 2.627, 16.627], [2.458, 1.541, 14.751], [8.711, 3.207, 15.216], [3.875, 8.784, 16.604], [7.327, 9.324, 17.068], [2.212, 9.091, 14.803], [9.926, 6.964, 14.05], [0.26, 6.386, 12.888], [9.392, 1.189, 16.79], [1.218, 0.666, 14.831], [1.99, 3.404, 10.671], [9.164, 4.724, 19.067], [10.306, 8.424, 14.282], [2.567, 2.449, 16.019], [7.845, 3.047, 17.48], [6.581, 2.609, 13.594], [5.514, 5.16, 17.638], [10.238, 3.55, 17.109], [10.051, 6.138, 15.322], [5.466, 10.127, 15.975]]}, "structure_after_r2SCAN": {"cell_angstrom": [10.5, 10.5, 30.0], "elements": "O O Si O O O O Si O O O Si O O O Si O Si Si O O O O O O O Si O Si Si O O O Si O O Si O Si O Si O O O O Si O O Si O Si O O O O Si O O Si O O Si Si O O Si Si O Si Si O O O Hf O Hf O Hf Hf Hf Hf Hf O O O O O Hf O O O O O O O Hf O Hf O Hf O Hf O O Hf O Hf O Hf O O O Hf O O O O Hf O O O O O Hf O Hf Hf O O O Hf O Hf O O O O Hf O Hf O O O O Dy O O Dy P P O O O Dy P O O O O O O O O O P O O Dy", "tags": "011101100111100111110100110110010101000001100110000011000111101100001101111222121222221211121211222122211122121111222122121211211211111122222121111111111111111111111111", "positions_angstrom": [[8.967, 6.445, 8.378], [8.547, 8.903, 12.106], [7.895, 2.719, 13.723], [4.978, 6.804, 9.949], [9.405, 0.626, 8.264], [6.601, 3.964, 11.08], [9.146, 4.898, 10.483], [9.169, 3.607, 6.509], [5.308, 5.463, 5.55], [5.825, 1.387, 11.463], [8.478, 7.067, 13.898], [7.48, 8.236, 13.144], [2.397, 7.401, 11.421], [7.286, 8.563, 8.142], [1.901, 3.538, 7.791], [9.696, 9.442, 11.1], [7.14, 0.354, 9.424], [2.058, 4.337, 9.193], [8.587, 1.017, 9.58], [2.76, 9.574, 9.909], [4.008, 9.13, 7.631], [3.64, 4.716, 9.325], [6.119, 5.39, 7.983], [0.86, 5.498, 9.051], [2.046, 2.597, 13.19], [5.548, 9.293, 10.665], [3.455, 10.267, 8.626], [8.325, 2.56, 9.822], [2.292, 9.047, 11.372], [6.698, 5.622, 6.431], [3.082, 10.198, 5.469], [9.376, 0.505, 10.88], [2.336, 0.606, 7.802], [5.75, 0.338, 10.215], [7.866, 4.524, 6.084], [8.716, 3.101, 12.374], [9.377, 0.523, 6.637], [7.292, 7.122, 6.075], [1.704, 3.716, 6.188], [3.676, 7.601, 5.335], [1.979, 0.696, 6.207], [2.978, 9.677, 12.648], [7.016, 9.231, 14.27], [3.804, 6.419, 7.515], [4.608, 0.813, 9.149], [1.954, 6.622, 12.77], [4.159, 3.368, 11.904], [8.884, 2.026, 6.185], [8.414, 7.812, 9.052], [9.402, 3.874, 8.094], [4.685, 5.792, 8.706], [0.396, 0.261, 6.06], [2.337, 5.082, 12.609], [6.234, 7.497, 12.394], [2.661, 4.949, 5.625], [9.754, 5.168, 8.999], [0.123, 4.007, 5.827], [7.865, 1.234, 14.329], [5.68, 2.936, 11.962], [0.694, 9.319, 11.566], [7.478, 7.335, 10.267], [7.172, 8.71, 6.508], [8.204, 3.676, 10.947], [2.385, 7.279, 14.136], [8.358, 9.813, 6.139], [4.127, 9.036, 6.014], [3.829, 6.07, 5.932], [2.122, 2.226, 5.631], [6.008, 7.73, 10.784], [2.585, 3.625, 12.031], [5.762, 9.239, 5.842], [9.599, 8.7, 9.644], [9.088, 7.944, 18.106], [7.745, 4.027, 19.154], [2.162, 5.329, 18.536], [3.927, 10.396, 22.722], [0.426, 6.515, 24.201], [2.174, 2.56, 23.825], [3.797, 8.992, 18.149], [7.423, 5.152, 22.732], [5.474, 6.631, 20.142], [2.176, 7.812, 23.83], [9.165, 6.562, 22.25], [7.427, 8.96, 24.256], [9.163, 1.312, 22.238], [0.425, 8.958, 24.252], [3.871, 10.633, 20.701], [0.425, 5.149, 22.727], [7.459, 10.464, 20.54], [5.575, 10.005, 18.721], [1.728, 2.645, 18.638], [5.678, 9.282, 22.441], [9.551, 3.048, 19.523], [2.174, 6.561, 22.246], [0.35, 7.908, 20.142], [0.539, 9.245, 18.403], [7.423, 3.707, 24.254], [7.425, 10.398, 22.722], [9.172, 4.036, 22.438], [9.152, 6.864, 20.109], [9.174, 9.282, 22.438], [0.424, 10.397, 22.723], [7.42, 1.265, 24.196], [0.46, 5.325, 20.548], [7.606, 9.38, 18.549], [0.471, 10.955, 20.552], [9.171, 2.561, 23.824], [5.673, 4.035, 22.44], [2.328, 1.281, 20.024], [5.676, 6.564, 22.248], [7.133, 2.313, 19.829], [2.315, 10.41, 18.584], [0.566, 4.266, 18.702], [3.582, 0.98, 14.472], [3.926, 1.262, 24.195], [2.177, 4.032, 22.435], [0.425, 3.705, 24.247], [9.09, 1.241, 20.172], [5.672, 1.312, 22.236], [3.926, 8.957, 24.252], [7.484, 5.312, 20.666], [2.175, 9.282, 22.438], [3.969, 7.927, 20.088], [5.677, 7.811, 23.834], [4.449, 4.821, 16.753], [3.645, 3.012, 17.352], [5.673, 2.558, 23.825], [7.249, 7.749, 19.874], [3.93, 5.419, 20.63], [0.417, 1.264, 24.194], [5.551, 1.027, 20.049], [9.289, 10.488, 18.658], [2.216, 6.678, 20.009], [6.084, 5.186, 18.562], [0.519, 9.481, 16.536], [4.141, 2.283, 19.328], [7.422, 6.515, 24.212], [9.174, 7.812, 23.834], [3.922, 3.704, 24.254], [3.925, 5.149, 22.728], [2.172, 1.31, 22.242], [4.994, 1.864, 16.766], [3.925, 6.514, 24.204], [2.098, 7.894, 18.293], [9.255, 10.374, 15.404], [6.571, 6.197, 16.283], [4.896, 7.099, 17.905], [8.752, 6.247, 16.617], [9.115, 3.257, 16.299], [2.295, 1.807, 14.526], [8.713, 3.689, 14.85], [4.017, 9.358, 16.239], [7.42, 9.996, 16.717], [2.28, 9.346, 14.691], [10.052, 7.287, 14.038], [0.236, 6.641, 12.814], [9.467, 1.836, 16.51], [1.095, 0.879, 14.666], [1.834, 3.473, 10.583], [9.207, 5.477, 18.652], [10.331, 8.777, 14.124], [2.424, 2.794, 15.722], [7.885, 3.751, 17.118], [6.308, 3.075, 13.486], [5.47, 5.826, 17.238], [10.25, 4.226, 16.714], [10.407, 6.568, 15.328], [5.637, 10.699, 15.402]]}, "notes_on_the_results": {"known_limit": "Where our DFT code holds a lanthanide's 4f shell in the core, it uses pslibrary's PAW files with an added f projector. That projector was set by agreement with VASP, so a repeat in VASP isn't wholly independent. "}, "run_times": ["melt and quench of 2 cells with the learned potential PET-MAD, 64 runs (168 atoms): 2,572 to 6,268 s each on 4 vCPUs (AMD EPYC, Intel Xeon).", "r²SCAN relaxation in our DFT code, 128 runs (168 atoms): 143 to 1,090 s each on 16 vCPUs (AMD EPYC, Intel Xeon).", "HSE06 single point in our DFT code, 4 runs (168 atoms): 658 to 1,428 s each on 16 vCPUs (AMD EPYC, Intel Xeon)."]}